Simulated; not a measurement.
{"formula": "TiMnAs", "space_group": "Pnma", "property": "electric field gradients and quadrupole couplings", "method": {"name": "r²SCAN", "program": "dft", "known_error": "In our tests on 74 crystals, none a known magnet or with a U, 83 quadrupole couplings lay typically 10% from the measured ones, but small ones can be far off, and in four salts with nearly degenerate d orbitals Fe's Mössbauer splittings were mostly 1.6 to 3 times too large."}, "notes": ["The gradients are for atoms at rest. Vzz is the tensor's principal value of largest size. A coupling is the size of eQVzz/h, for the isotope's tabulated quadrupole moment Q (Stone, IAEA, INDC(NDS)-0833, 2021).", "The gradients are those of the magnetic state, whose order, uneven filling of the orbitals or slight distortion can give a site a gradient or an asymmetry that the structure's symmetry forbids. Where it makes a site's atoms differ, the largest is given. An NQR line leaves out the hyperfine field of that order, which would split it.", "The remaining notes are on the crystal's structure and ground state.", "r²SCAN can give a metal moments that are too large, or that the real one lacks, and can choose the wrong order."], "caution": "Some of these results are doubtful; see the notes after them.", "structure": {"cell": {"a": 6.366, "b": 3.603, "c": 7.636}, "sites": [["Ti", "4c", 0.0472, 0.25, 0.1789], ["Mn", "4c", 0.1352, 0.25, 0.5619], ["As", "4c", 0.2465, 0.25, 0.8692]], "relaxed_in": "r²SCAN", "starting_structure": "a calculated one from the Open Quantum Materials Database"}, "values": {"sites": {"Ti": {"Vzz_1e21_V_per_m2": -1.66, "asymmetry": 0.17, "isotope": "49Ti", "quadrupole_coupling_size_MHz": 9.9, "highest_NQR_line_MHz": 2.12}, "Mn": {"Vzz_1e21_V_per_m2": 2.14, "asymmetry": 0.73, "isotope": "55Mn", "quadrupole_coupling_size_MHz": 17.1, "highest_NQR_line_MHz": 4.73}, "As": {"Vzz_1e21_V_per_m2": -2.58, "asymmetry": 0.41, "Vzz_axis": "along b", "isotope": "75As", "quadrupole_coupling_size_MHz": 19.4, "highest_NQR_line_MHz": 9.97}}}, "ground_state": {"method": "r²SCAN", "program": "dft", "energy_above_hull_meV_per_atom": 0, "magnetic_order": "ferrimagnetic"}, "notes_on_the_results": {"notes": ["By Löwdin's projections, As's p orbital along the axis of Vzz holds 1.36 electrons, and the two across it 1.35 each on average. These counts move charge from anions to cations, so they compare only between sites with like neighbours, and to about 0.03 electron. In our tests an imbalance of under 0.2 electron followed the gradient poorly.", "At Ti and Mn, a coarser mesh of k-points may change the gradient by up to a quarter, or by 0.04 × 10²¹ V/m² where it is small."]}, "run_times": {"this_property": ["r²SCAN single point with electric field gradients, 2 runs (12 atoms, spin-polarised): 33 s (500 k-points) and 75 s (1,008 k-points) on 16 vCPUs (AMD EPYC).", "r²SCAN single point (12 atoms, 500 k-points, spin-polarised): 56 s on 16 vCPUs (AMD EPYC).", "Together these used 44 vCPU-minutes."]}}